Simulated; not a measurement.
{"formula": "La2Ti3O9", "space_group": "P-1", "property": "refractive index and optical absorption", "method": {"name": "r²SCAN by independent particles, moved to HSE06's gap, without excitons, local fields, phonons or spin–orbit coupling", "program": "dft", "known_error": "In our tests on 54 crystals with direct gaps over 1.2 eV, it missed the refractive index measured below the gap by 3% on average, while Abbe numbers were about a quarter too high, and absorption near the edge was often only half the measured."}, "notes": ["r²SCAN misplaces the f levels of La, so the transitions from or to them are unreliable.", "The onsets share the error of HSE06's gap. In our tests on 35 oxides of early transition metals to which it gave over 4 eV, HSE06's gap was always wider than the measured one, mostly an edge of absorption, by 1.0 eV on average.", "Coordinates of k are in the reciprocal axes of the conventional cell.", "The remaining notes are on the crystal's structure and ground state.", "In a wide-gap oxide of Ti, V, Nb, Ta, Mo or W, the gap in r²SCAN is typically 0 to 15% below the measured edge of absorption, by our tests."], "caution": "The crystal's structure or ground state is in some doubt; see the notes after the results.", "structure": {"cell": {"a": 5.839, "b": 7.977, "c": 8.858, "alpha": 108.43, "beta": 107.52, "gamma": 90.92}, "sites": [["La", "2i", 0.1206, 0.1924, 0.2147], ["La", "2i", 0.1937, 0.8171, 0.4193], ["Ti", "2i", 0.2378, 0.5218, 0.0058], ["Ti", "2i", 0.343, 0.4946, 0.6566], ["Ti", "2i", 0.424, 0.078, 0.8505], ["O", "2i", 0.005, 0.6703, 0.0555], ["O", "2i", 0.1191, 0.0055, 0.6908], ["O", "2i", 0.1572, 0.5655, 0.7953], ["O", "2i", 0.1448, 0.3072, 0.4988], ["O", "2i", 0.286, 0.9958, 0.0018], ["O", "2i", 0.3457, 0.5408, 0.2395], ["O", "2i", 0.4222, 0.6771, 0.6017], ["O", "2i", 0.4217, 0.9757, 0.3115], ["O", "2i", 0.4449, 0.3241, 0.9324]], "relaxed_in": "r²SCAN", "starting_structure": "a calculated one from the Materials Project"}, "values": {"refractive_index_at_long_wavelengths": 2.1, "electronic_permittivity": 4.42, "refractive_index_at_589_nm": 2.15, "refractive_index_at_589_nm_by_polarisation": {"at 18° from b": 2.1, "at 43° from c": 2.17, "at 28° from a": 2.2}, "birefringence_at_long_wavelengths": 0.091, "birefringence_at_589_nm": 0.1, "abbe_number": 29, "onset_of_direct_absorption_at_1_per_μm_eV": 4.56, "onset_above_band_gap_eV": 0.33, "onset_of_direct_absorption_at_10_per_μm_eV": 5.04, "direct_absorption_at_589_nm_per_μm": 0, "efficiency_of_an_ideal_solar_cell_0.5_μm_thick_by_direct_absorption_percent": 0.0}, "ground_state": {"method": "r²SCAN", "program": "dft", "energy_above_hull_meV_per_atom": 46, "magnetic_order": "none"}, "notes_on_the_results": {"notes": ["Every transition is moved up by 1.16 eV, which makes the least direct gap 4.25 eV, as in HSE06. That is also its band gap, to within 0.02 eV.", "The transition across r²SCAN's least direct gap, at the zone-boundary point k = (0, 0.5, −0.5), is weak: its Kane energy 2|p|²/m is 0.02 eV, as a mean over polarisations. The first transition at that point whose mean Kane energy is 1 eV or more lies 1.70 eV higher.", "Direct absorption that is under 1 per μm, but can still matter in a thick piece, begins at the least direct gap of 4.25 eV.", "Some polarisation reaches 1 per μm at 4.49 eV, and at 4.77 eV all of them do, a spread of 0.28 eV. The first polarisation lies at 38° from c and the last at 12° from b, 87° apart.", "Up to 11 eV, the mean ε₂, smoothed, has a peak of 6.5 at 8.9 eV.", "The remaining notes are on the crystal's structure and ground state.", "Another structure of this formula, one from the Materials Project in space group C2, lies 16 meV per atom below the crystal."]}, "run_times": {"this_property": ["HSE06 single point with band energies (28 atoms, 16 k-points, bands at 5 k-points): 53 s on 16 vCPUs (AMD EPYC).", "r²SCAN single point with independent-particle optics, 2 runs (28 atoms, 48 k-points): 21 s (1 k-point for the optics, 122 empty bands) and 9.0 min (159 empty bands) on 16 vCPUs (AMD EPYC).", "Together these used 2.7 vCPU-hours."]}}